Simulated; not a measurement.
{"formula": "ZnSe", "space_group": "R3m", "property": "band gap", "method": {"name": "HSE06, without phonons or spin–orbit coupling, but for the values that name the coupling", "program": "dft", "known_error": "In our tests on 150 semiconductors to which it gave 1 to 4 eV, HSE06 missed the measured gap by 0.3 eV on average, and was up to about 1 eV too narrow in ionic ones."}, "notes": ["The change that spin–orbit coupling makes to the gap is from HSE06 made self-consistent with it.", "In our tests on 16 gaps under 4 eV, HSE06 with the coupling was 0.2 eV narrower than measured on average, and it can be 1 eV narrower in an ionic crystal."], "structure": {"cell": {"a": 4.002, "c": 29.531}, "sites": [["Zn", "3a", 0, 0, 0], ["Zn", "3a", 0, 0, 0.2224], ["Zn", "3a", 0, 0, 0.4446], ["Se", "3a", 0, 0, 0.0833], ["Se", "3a", 0, 0, 0.3054], ["Se", "3a", 0, 0, 0.5279]], "relaxed_in": "r²SCAN", "starting_structure": "a calculated one from the Alexandria database"}, "values": {"band_gap_eV": 2.44, "gap_type": "direct", "valence_top_at": "Γ", "conduction_bottom_at": "Γ", "least_direct_gap_eV": 2.44, "band_gap_with_spin_orbit_eV": 2.3, "least_direct_gap_with_spin_orbit_eV": 2.3}, "measured": ["Measured on ZnSe (F-43m): band gap 2.7 eV (bulk).", "Measured on ZnSe (F-43m): band gap 2.58 eV (298 K, direct).", "Measured on ZnSe (F-43m): band gap 2.71 eV (298 K).", "Measured on ZnSe (zincblende, F-43m): band gap 2.82 eV (direct).", "Measured on ZnSe (F-43m): band gap 2.58 eV (298 K)."], "ground_state": {"method": "r²SCAN", "program": "dft", "energy_above_hull_meV_per_atom": 0, "band_gap_eV": 1.9, "magnetic_order": "none"}, "run_times": {"this_property": ["HSE06 single point with band energies (6 atoms, 100 k-points, bands at 1 k-point): 36 s on 16 vCPUs (AMD EPYC).", "r²SCAN+SOC single point with band energies (6 atoms, 64 k-points, with a search for the band edges over many further k-points): 11 s on 16 vCPUs (AMD EPYC).", "HSE06+SOC single point (6 atoms, 100 k-points): 75 s on 16 vCPUs (AMD EPYC).", "Together these used 33 vCPU-minutes."]}}